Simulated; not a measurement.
{"formula": "Ti8Sn4ON3", "space_group": "P-3m1", "property": "electric field gradients and quadrupole couplings", "method": {"name": "r²SCAN", "program": "dft", "known_error": "In our tests on 74 crystals, 83 quadrupole couplings of various elements lay typically 10% from the measured ones, and within 25% four times in five, though small ones can be far off."}, "notes": ["The gradients are for atoms at rest. Vzz is the tensor's principal value of largest size. A coupling is the size of eQVzz/h, for the isotope's tabulated quadrupole moment Q (Stone, IAEA, INDC(NDS)-0833, 2021). A site's number counts its element's sites in the structure's order.", "Spin–orbit coupling is left out, which can move the gradients at and beside Sn. In our tests it moved some heavy elements' by next to nothing, and Bi's in Bi₂Se₃ by over half."], "caution": "Some of these results are doubtful; see the notes after them.", "structure": {"cell": {"a": 3.161, "c": 26.771}, "sites": [["Ti", "2d", "1/3", "2/3", 0.0402], ["Ti", "2d", "1/3", "2/3", 0.2105], ["Ti", "2d", "1/3", "2/3", 0.539], ["Ti", "2d", "1/3", "2/3", 0.7111], ["Sn", "2d", "1/3", "2/3", 0.3749], ["Sn", "2d", "1/3", "2/3", 0.8755], ["O", "1a", 0, 0, 0], ["N", "1b", 0, 0, 0.5], ["N", "2c", 0, 0, 0.2498]], "relaxed_in": "r²SCAN", "starting_structure": "a calculated one, made by putting other elements into a structure from the Materials Project or the Crystallography Open Database and relaxing it with the learned potential PET-OMat"}, "values": {"sites": {"Ti1": {"Vzz_1e21_V_per_m2": 0.5, "asymmetry": 0.0, "isotope": "49Ti", "quadrupole_coupling_size_MHz": 3.0, "highest_NQR_line_MHz": 0.643}, "Ti2": {"Vzz_1e21_V_per_m2": 1.79, "asymmetry": 0.0, "isotope": "49Ti", "quadrupole_coupling_size_MHz": 10.7, "highest_NQR_line_MHz": 2.29}, "Ti3": {"Vzz_1e21_V_per_m2": 1.92, "asymmetry": 0.0, "isotope": "49Ti", "quadrupole_coupling_size_MHz": 11.4, "highest_NQR_line_MHz": 2.45}, "Ti4": {"Vzz_1e21_V_per_m2": 1.82, "asymmetry": 0.0, "isotope": "49Ti", "quadrupole_coupling_size_MHz": 10.9, "highest_NQR_line_MHz": 2.33}, "Sn1": {"Vzz_1e21_V_per_m2": -27.8, "asymmetry": 0.0}, "Sn2": {"Vzz_1e21_V_per_m2": -26.5, "asymmetry": 0.0}, "O": {"Vzz_1e21_V_per_m2": -1.33, "asymmetry": 0.0, "isotope": "17O", "quadrupole_coupling_size_MHz": 0.822, "highest_NQR_line_MHz": 0.247}, "N1": {"Vzz_1e21_V_per_m2": -0.31, "asymmetry": 0.0, "Vzz_axis": "along c", "isotope": "14N", "quadrupole_coupling_size_MHz": 0.154, "highest_NQR_line_MHz": 0.115}, "N2": {"Vzz_1e21_V_per_m2": -0.3, "asymmetry": 0.0, "Vzz_axis": "along c", "isotope": "14N", "quadrupole_coupling_size_MHz": 0.147, "highest_NQR_line_MHz": 0.11}}}, "ground_state": {"method": "r²SCAN", "program": "dft", "energy_above_hull_meV_per_atom": 56, "magnetic_order": "none"}, "notes_on_the_results": {"notes": ["At N1, a coarser mesh of k-points changes the gradient by 7%.", "By Löwdin's projections, N1's p orbital along the axis of Vzz holds 1.43 electrons, and the two across it 1.40 each on average; N2's p orbital along the axis of Vzz holds 1.43 electrons, and the two across it 1.40 each on average. These counts move charge from anions to cations, so they compare only between sites with like neighbours, and to about 0.03 electron. In our tests an imbalance of under 0.2 electron followed the gradient poorly.", "At Ti1, Ti2, Ti3, Ti4, Sn1, Sn2 and O, a coarser mesh of k-points may change the gradient by up to a quarter, or by 0.04 × 10²¹ V/m² where it is small."]}, "run_times": {"this_property": ["r²SCAN single point with electric field gradients, 2 runs (16 atoms): 13 s (512 k-points) and 22 s (882 k-points) on 16 vCPUs (AMD EPYC).", "r²SCAN single point (16 atoms, 512 k-points): 14 s on 16 vCPUs (AMD EPYC).", "Together these used 13 vCPU-minutes."]}}